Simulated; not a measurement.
{"material": "Mo(110) on Pd₂Si(10−11) (Fe₂P structure)", "family": "metal films on silicides and a germanide", "design": {"metal": "Mo(110)", "substrate": "Pd2Si(10-11)"}, "interface": "Mo(110) on Pd₂Si(10−11) (Fe₂P structure)", "metal_structure": "bcc", "model": "A clean film on a clean face, at 0 K. It is strained to a common cell with at least six of its atoms to a layer, and never to a smaller one or a multiple of that, even where the two lattices match, so it usually meets the face at many different sites. The work of adhesion is the work to part them, or twice the metal's surface energy if that is less. The contact angle follows from it by the Young–Dupré equation.", "method": "r²SCAN+rVV10 with PAW at 450 eV, in the DFT code. The learned potential PET-MAD searched for the face's reconstruction and the film's placing, and DFT relaxed the lowest that it found, with the ceramic's lower half held and the film's outer layers rigid. There is no dipole correction. Each material's crystal and surface energy, and an insulator's band edges, were calculated once beforehand, and aren't among this design's timed runs.", "check_against_measurements": {"summary": "No measurement of wetting was found for these crystals, so the values are unchecked. On insulating oxides and halides, the same method's changes were 0.73 J/m² off, against 0.84 for predicting none.", "properties": {}}, "work_of_adhesion_J_per_m2": 3.67, "work_to_part_J_per_m2": 3.67, "work_to_part_before_sides_relax_J_per_m2": 4.64, "work_to_part_by_PET_MAD_J_per_m2": 3.14, "given_back_as_sides_relax_J_per_m2": {"film": 0.11, "ceramic": 0.86}, "contact_angle_degrees": 85, "metal_surface_energy_J_per_m2": 3.37, "ceramic_surface_energy_mean_of_both_faces_J_per_m2": 1.93, "first_layer_above_highest_ceramic_atom_angstrom": 1.93, "first_layer_to_nearest_ceramic_atom": {"Mo–Pd": {"least_angstrom": 2.58, "mean_angstrom": 2.76, "film_atoms": 12, "film_atoms_near_the_least": 11, "near_means_within_angstrom": 0.35}, "Mo–Si": {"least_angstrom": 2.55, "mean_angstrom": 2.81, "film_atoms": 12, "film_atoms_near_the_least": 10, "near_means_within_angstrom": 0.35}}, "in_the_top_angstrom_of_a_cell_of_the_bare_face": "2 Pd and 2 Si", "area_angstrom2": 85.1, "film_principal_strains": [0.0276, -0.012], "angle_as_laid_between_film_shortest_in_plane_bond_and_face_shortest_repeat_degrees": 53.7, "k_mesh": [4, 2, 1], "crystals": ["Pd₂Si is indexed in P-62m, with a = 6.460 Å, c = 3.479 Å, as DFT relaxed it. It started from the Crystallography Open Database's entry 9017376, which PET-MAD relaxed first."], "structure_relaxed_by_PET_MAD": {"cell_angstrom": [[2.844, 5.801, 0.0], [-11.831, 5.801, 0.0], [0.0, 0.0, 27.627]], "elements": ["Pd", "Pd", "Pd", "Pd", "Pd", "Pd", "Si", "Si", "Pd", "Pd", "Si", "Si", "Si", "Si", "Pd", "Pd", "Pd", "Pd", "Pd", "Pd", "Pd", "Pd", "Pd", "Pd", "Si", "Si", "Pd", "Pd", "Si", "Si", "Si", "Si", "Pd", "Pd", "Pd", "Pd", "Pd", "Pd", "Pd", "Pd", "Pd", "Pd", "Si", "Si", "Pd", "Pd", "Si", "Si", "Si", "Si", "Pd", "Pd", "Pd", "Pd", "Mo", "Mo", "Mo", "Mo", "Mo", "Mo", "Mo", "Mo", "Mo", "Mo", "Mo", "Mo", "Mo", "Mo", "Mo", "Mo", "Mo", "Mo", "Mo", "Mo", "Mo", "Mo", "Mo", "Mo", "Mo", "Mo", "Mo", "Mo", "Mo", "Mo", "Mo", "Mo", "Mo", "Mo", "Mo", "Mo", "Mo", "Mo", "Mo", "Mo", "Mo", "Mo", "Mo", "Mo", "Mo", "Mo", "Mo", "Mo"], "positions_angstrom": [[-0.403, 5.443, 5.5], [-7.74, 5.443, 5.5], [-2.739, 7.077, 5.825], [-10.076, 7.077, 5.825], [-1.003, 1.415, 6.166], [-5.497, 7.215, 6.166], [0.307, 3.374, 6.376], [-4.186, 9.175, 6.376], [-2.171, 3.888, 6.878], [-6.664, 9.688, 6.878], [-3.288, 1.673, 6.707], [-7.781, 7.474, 6.707], [-4.084, 5.615, 7.255], [-11.421, 5.615, 7.255], [-4.877, 3.381, 7.457], [-9.37, 9.181, 7.457], [0.723, 5.467, 8.05], [-6.614, 5.467, 8.05], [-1.99, 6.292, 8.306], [-9.328, 6.292, 8.306], [0.163, 2.124, 8.591], [-4.33, 7.925, 8.591], [-2.618, 2.236, 9.062], [-7.111, 8.036, 9.062], [-1.279, 4.225, 9.264], [-8.616, 4.225, 9.264], [-4.039, 4.708, 9.685], [-8.343, 10.541, 9.721], [-4.992, 2.35, 9.914], [-9.494, 8.29, 9.79], [-1.152, 0.59, 10.061], [-5.886, 6.313, 10.304], [0.772, 4.282, 10.699], [-6.625, 4.038, 10.641], [-1.593, 5.701, 11.069], [-8.331, 6.3, 10.973], [-3.838, 7.076, 11.289], [-11.171, 7.313, 11.25], [-2.388, 1.503, 11.832], [-6.136, 8.458, 11.578], [-4.747, 2.677, 13.055], [-8.752, 9.003, 12.005], [-3.091, 3.785, 11.628], [-10.202, 5.092, 12.0], [2.334, 5.732, 13.196], [-5.896, 5.722, 12.854], [1.233, 3.474, 13.457], [-4.392, 7.995, 13.444], [-0.742, 5.982, 13.434], [-7.3, 7.531, 13.499], [-1.03, 3.523, 12.999], [-8.291, 4.482, 13.373], [-3.173, 5.412, 13.422], [-9.686, 6.913, 13.501], [-10.334, 10.783, 15.571], [-11.548, 13.259, 15.268], [-6.321, 8.856, 15.502], [-7.635, 11.227, 15.526], [-8.883, 13.673, 15.368], [-12.972, 10.322, 15.516], [-2.383, 7.018, 15.488], [-3.56, 9.408, 15.425], [-4.88, 11.793, 15.522], [-8.963, 8.479, 15.537], [-0.992, 9.786, 15.519], [-5.063, 6.49, 15.442], [-10.994, 9.348, 17.688], [-12.257, 11.808, 17.665], [-7.028, 7.433, 17.696], [-8.292, 9.859, 17.691], [-9.595, 12.289, 17.64], [-10.813, 14.678, 17.645], [-3.103, 5.512, 17.672], [-4.346, 7.928, 17.662], [-5.59, 10.336, 17.668], [-6.895, 12.75, 17.638], [-1.655, 8.387, 17.665], [-2.917, 10.824, 17.675], [-10.272, 10.817, 19.904], [-11.533, 13.234, 19.904], [-6.329, 8.884, 19.904], [-7.59, 11.3, 19.904], [-8.85, 13.717, 19.904], [-12.955, 10.334, 19.904], [-2.385, 6.95, 19.904], [-3.646, 9.367, 19.904], [-4.907, 11.784, 19.904], [-9.012, 8.4, 19.904], [-0.963, 9.85, 19.904], [-5.068, 6.467, 19.904], [-10.983, 9.367, 22.127], [-12.244, 11.784, 22.127], [-7.04, 7.434, 22.127], [-8.301, 9.85, 22.127], [-9.561, 12.267, 22.127], [-10.822, 14.684, 22.127], [-3.096, 5.5, 22.127], [-4.357, 7.917, 22.127], [-5.618, 10.334, 22.127], [-6.879, 12.751, 22.127], [-1.674, 8.4, 22.127], [-2.935, 10.817, 22.127]]}, "structure_relaxed_by_DFT": {"cell_angstrom": [[2.844, 5.801, 0.0], [-11.831, 5.801, 0.0], [0.0, 0.0, 27.627]], "elements": ["Pd", "Pd", "Pd", "Pd", "Pd", "Pd", "Si", "Si", "Pd", "Pd", "Si", "Si", "Si", "Si", "Pd", "Pd", "Pd", "Pd", "Pd", "Pd", "Pd", "Pd", "Pd", "Pd", "Si", "Si", "Pd", "Pd", "Si", "Si", "Si", "Si", "Pd", "Pd", "Pd", "Pd", "Pd", "Pd", "Pd", "Pd", "Pd", "Pd", "Si", "Si", "Pd", "Pd", "Si", "Si", "Si", "Si", "Pd", "Pd", "Pd", "Pd", "Mo", "Mo", "Mo", "Mo", "Mo", "Mo", "Mo", "Mo", "Mo", "Mo", "Mo", "Mo", "Mo", "Mo", "Mo", "Mo", "Mo", "Mo", "Mo", "Mo", "Mo", "Mo", "Mo", "Mo", "Mo", "Mo", "Mo", "Mo", "Mo", "Mo", "Mo", "Mo", "Mo", "Mo", "Mo", "Mo", "Mo", "Mo", "Mo", "Mo", "Mo", "Mo", "Mo", "Mo", "Mo", "Mo", "Mo", "Mo"], "positions_angstrom": [[-0.403, 5.443, 5.5], [-7.74, 5.443, 5.5], [-2.739, 7.077, 5.825], [-10.076, 7.077, 5.825], [-1.003, 1.415, 6.166], [-5.497, 7.215, 6.166], [0.307, 3.374, 6.376], [-4.186, 9.175, 6.376], [-2.171, 3.888, 6.878], [-6.664, 9.688, 6.878], [-3.288, 1.673, 6.707], [-7.781, 7.474, 6.707], [-4.084, 5.615, 7.255], [-11.421, 5.615, 7.255], [-4.877, 3.381, 7.457], [-9.37, 9.181, 7.457], [0.723, 5.467, 8.05], [-6.614, 5.467, 8.05], [-1.99, 6.292, 8.306], [-9.328, 6.292, 8.306], [0.163, 2.124, 8.591], [-4.33, 7.925, 8.591], [-2.618, 2.236, 9.062], [-7.111, 8.036, 9.062], [-1.279, 4.225, 9.264], [-8.616, 4.225, 9.264], [-4.063, 4.754, 9.686], [-8.341, 10.547, 9.711], [-5.027, 2.394, 9.88], [-9.498, 8.301, 9.773], [-1.132, 0.58, 10.028], [-5.888, 6.334, 10.28], [0.765, 4.278, 10.662], [-6.65, 4.072, 10.623], [-1.597, 5.729, 11.03], [-8.319, 6.355, 10.988], [-3.829, 7.115, 11.269], [-11.155, 7.298, 11.241], [-2.33, 1.453, 11.843], [-6.142, 8.471, 11.566], [-4.727, 2.636, 13.024], [-8.768, 9.013, 11.981], [-3.084, 3.71, 11.556], [-10.166, 5.074, 11.962], [2.399, 5.685, 13.148], [-5.837, 5.723, 12.806], [1.201, 3.456, 13.401], [-4.382, 8.015, 13.394], [-0.734, 5.986, 13.396], [-7.305, 7.472, 13.434], [-1.064, 3.539, 12.946], [-8.224, 4.519, 13.284], [-3.16, 5.385, 13.348], [-9.674, 6.908, 13.476], [-10.327, 10.775, 15.487], [-11.515, 13.251, 15.24], [-6.321, 8.862, 15.413], [-7.608, 11.219, 15.437], [-8.891, 13.64, 15.334], [-12.99, 10.32, 15.449], [-2.386, 6.993, 15.419], [-3.576, 9.427, 15.363], [-4.906, 11.77, 15.476], [-8.944, 8.518, 15.441], [-0.984, 9.771, 15.438], [-5.046, 6.458, 15.385], [-10.996, 9.352, 17.608], [-12.259, 11.794, 17.595], [-7.029, 7.425, 17.623], [-8.293, 9.852, 17.632], [-9.582, 12.278, 17.576], [-10.817, 14.674, 17.59], [-3.099, 5.494, 17.609], [-4.344, 7.926, 17.592], [-5.593, 10.333, 17.598], [-6.896, 12.74, 17.565], [-1.664, 8.388, 17.596], [-2.915, 10.819, 17.602], [-10.269, 10.814, 19.814], [-11.53, 13.231, 19.814], [-6.326, 8.881, 19.814], [-7.587, 11.298, 19.814], [-8.847, 13.715, 19.814], [-12.952, 10.331, 19.814], [-2.382, 6.948, 19.814], [-3.643, 9.364, 19.814], [-4.904, 11.781, 19.814], [-9.009, 8.398, 19.814], [-0.96, 9.848, 19.814], [-5.065, 6.464, 19.814], [-10.98, 9.364, 22.037], [-12.241, 11.781, 22.037], [-7.037, 7.431, 22.037], [-8.298, 9.848, 22.037], [-9.558, 12.265, 22.037], [-10.819, 14.682, 22.037], [-3.093, 5.497, 22.037], [-4.354, 7.914, 22.037], [-5.615, 10.331, 22.037], [-6.876, 12.748, 22.037], [-1.671, 8.398, 22.037], [-2.932, 10.814, 22.037]]}, "run_times": ["search of a film's placings with PET-MAD (102 atoms): 81 s on 16 vCPUs (AMD EPYC).", "r²SCAN+rVV10 relaxation of a slab, 6 runs (48 to 102 atoms): 33 to 775 s each on 16 vCPUs (AMD EPYC)."]}